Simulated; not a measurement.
{"property": "capture of carriers at a defect's level", "host": "α-Al₂O₃", "formula": "Al2O3", "space_group": "R-3c", "defect": "Pt on a site of Al", "symbol": "Pt_Al", "level": "(+2/+1)", "series": ["Capture at the levels of Pt_Al in α-Al₂O₃", "Capture at the (+2/+1) level of Pt_Al in α-Al₂O₃, alone and with a neighbouring defect", "Capture at the (+2/+1) level of defects on a site of Al in α-Al₂O₃", "Capture at the (+2/+1) level of Pt on a cation's site, in several hosts"], "method": "Every value is calculated by DFT, and not measured, in our plane-wave PAW DFT code. Each is under its method's name: the screened hybrid HSE06; DD-r²SCAN, which is r²SCAN with a share of 1/ε∞ = 0.322 of unscreened exact exchange; the middle-range hybrid HISS; or plain r²SCAN, whose gap is too narrow. The cell has 190 sites, on r²SCAN's lattice, with one mean-value k-point and smooth cutoffs centred on 510 eV (HSE06 and HISS) and 570 eV (DD-r²SCAN and r²SCAN). Each charge's start came from a search of many sites, shapes and spins in r²SCAN and HSE06. HSE06 relaxed those starts. To find two states that a downhill path joins, one charge's structure is then given the other charge and relaxed. Each method relaxed both states at those spins, and followed each along the line through the minima, with closed shells kept unpolarised. Lower electronic states were searched for at both minima's structures, and not at the other points. The points take a looser SCF tolerance than the default, which moved a test's energy by under 0.2 meV. Where the carrier leaves its orbital on the defect, the difference of the two curves is extended as a straight line. Levels have Kumagai and Oba's correction (Phys. Rev. B 89, 195205), and count from that method's own band edges. The ions beyond the cell are added, as a second vibration that a point charge displaces, to the relaxation energies, Huang–Rhys factors, light, barriers and cross-sections. Cross-sections follow Alkauskas, Yan and Van de Walle (Phys. Rev. B 90, 075202), on each method's anharmonic curves. All take HSE06's electron–phonon coupling with the bands within 26 meV of the edge, uncorrected for the cell's charge, and a point charge's Sommerfeld factor at HSE06's harmonic mean mass. That analysis is by our own code. There is no spin–orbit coupling, dispersion term, vibrational entropy or narrowing of the gap by vibrations.", "lab_check": {"result": "This kind missed most of the marks that were set before it was compared with measurements. Only its levels passed. The figures are HSE06's, mostly for Si, Ge and GaN, and no gate oxide or silicon nitride was checked.", "levels": "Passed in HSE06 and DD-r²SCAN, and missed in the other two. 55 of 57 were found, and missed by 0.13 eV on average (10% of the gap), and by up to 0.67. DD-r²SCAN's missed by 0.13, HISS's by 0.18 and r²SCAN's by 0.28. Differences within a host missed by 0.14 eV, which is 90% of their mean size, though those over 0.2 eV had the right sign in 93% of pairs. The only three in oxides (Ga₂O₃ and ZnO) were all about 0.4 eV too shallow (34 to 71% of their depth). HSE06's gaps of GaN and AlN are 8% too narrow, and the other hybrids' 5 to 16% too wide. Oxides' gaps may be further off.", "relaxation_energies": "Missed. 20 were too large by 0.17 eV on average (53% of the measured mean), as an offset and not a factor, and the other hybrids' were larger still. In GaN about 0.07 eV of that comes from how the measured ones are defined. Changes within a host were good to 28%, and those over 0.1 eV had the right sign in 96% of pairs. Ten phonon energies were 37% too low, largely as they leave out the ions beyond the cell.", "light": "Missed. All 16 energies were too low, by 0.45 eV on average (17%; DD-r²SCAN's missed by 12% and HISS's by 11%) and by up to 1.3 in ZnO, though changes over 0.2 eV within a host all had the right sign. Ten widths in GaN were within 11% on average, but their order was unreliable.", "cross_sections": "Missed badly. 30 of 44 got a value. The 16 that release under three times their relaxation energy were off by a median factor of 10, and by up to 10⁵. The other 14 were off by a median factor of about 6,000, and by up to 10¹⁰ or more, nearly all too low, as were all 7 at attractive centres.", "barriers": "Missed. The cross-sections' own had a value for only 11, which missed by 0.02 eV on average, or as much as their size. Of the 16 classical barriers on the curves, 8 were under 0.1 eV, and the rest were 0.12 to 2.3 eV. So a high barrier or a small cross-section here doesn't show that the real capture is slow."}, "known_error": "A random sample, of 69 levels of 25 defects, was repeated in HSE06 in a cell about twice as large, at one k-point. In gaps over 2 eV the levels moved by 0.3% of the gap on average, the relaxation energies by 1.5% of their mean and the barriers by 5% of theirs. In narrower gaps those were 1.3%, 7% and 27%, the last mostly in a few cases. Cross-sections typically moved under twofold, but at worst by over 10⁵ (in Ge). By the later, fuller set of those repeats, about one in nine distances between the minima, and one in seven Huang–Rhys factors, moved by 10% or more. Searching 26 crossings in all coordinates changed their barriers by about 20% of their mean, and lowered 5 by over 0.1 eV. In a small cell, VASP's HSE06 repeated 172 sums of the two relaxation energies to 0.3% of their mean in the wider gaps, and to 0.5% in the narrower. In one more it ended in another electronic state, and was 55% higher. A barrier that rests on an extended curve is rough. Searching 47 defects again, with three times the random moves, found a state that was over 0.1 eV lower at 5 of their 154 stable charges (3%), all in oxides.", "definitions": "Q is the mass-weighted distance along the straight line from the higher charge's minimum (x = 0) to the lower's (x = 1). A charge's relaxation energy is its energy at the other's structure above its own minimum. Its phonon energy is from the cell's curvature along Q about that minimum, and its Huang–Rhys factor counts the phonons in its relaxation. A barrier on the curves is the least classical energy at which the two states meet, with the carrier at its band's edge. Tunnelling or a crossing off the line can make a real activation energy far lower, and a repulsive centre's field adds to it. Marcus's is (released − λ)²/4λ, for the mean relaxation energy λ, where the two are within twofold. A capture is inverted if it releases more than the final charge's relaxation energy. Light's energies are vertical ones, between the level and that band's edge. They're given where they lie in the gap and both charges keep the carrier on the defect, and don't show that it glows. A width is at half height, for a Gaussian. It takes one vibration along the line for all those in the cell, and so is narrower than they would give wherever soft and stiff ones both take part. A cross-section is for direct capture by many phonons alone, into one final structure, and is the coefficient over √(3kT/m), with the density-of-states mass. It leaves out capture through excited or hydrogen-like states, other vibrations, Auger capture and light, so a real one can be far larger. The carrier is taken to be in its band, though many oxides trap holes by themselves. A host's atom between the sites, with an empty site beside it, has sometimes just swung aside by about 1 Å, with its bonds whole. A small v is a vacancy.", "notes_with_values_in_HSE06_unless_they_name_another_method": ["Some of these results are doubtful; see the notes after them."], "band_gap_eV": {"HSE06": 8.11, "DD-r²SCAN": 10.15, "HISS": 9.45, "r²SCAN": 7.15}, "level_above_valence_band_eV": {"HSE06": 0.1, "DD-r²SCAN": 0.88, "HISS": 0.38, "r²SCAN": -0.26}, "distance_between_the_minima_u½Å": {"HSE06": 1.09, "DD-r²SCAN": 1.49, "HISS": 1.27, "r²SCAN": 0.73}, "longest_move_of_an_atom_Å": {"HSE06": 0.13, "DD-r²SCAN": 0.2, "HISS": 0.16, "r²SCAN": 0.07}, "part_of_each_relaxation_energy_from_ions_beyond_the_cell_eV": 0.39, "states": [{"charge": 2, "net_spin_μB": 1, "structure_in_HSE06": "One Pt lies on a 6-fold site of Al, with 6 O at 1.89 to 1.98 Å.", "relaxation_is_a_rough_one_from_an_extended_curve_in": "HSE06 and r²SCAN", "relaxation_energy_eV": {"HSE06": 0.84, "DD-r²SCAN": 1.01, "HISS": 0.98, "r²SCAN": 0.66}, "phonon_energy_meV": {"HSE06": 59, "DD-r²SCAN": 53, "HISS": 59, "r²SCAN": 59}, "Huang_Rhys_factor": {"HSE06": 11.0, "DD-r²SCAN": 15.0, "HISS": 14.0, "r²SCAN": 8.2}}, {"charge": 1, "net_spin_μB": 0, "structure_in_HSE06": "One Pt lies on a 6-fold site of Al, with 6 O at 1.98 Å.", "relaxation_energy_eV": {"HSE06": 1.02, "DD-r²SCAN": 1.3, "HISS": 1.2, "r²SCAN": 0.72}, "phonon_energy_meV": {"HSE06": 68, "DD-r²SCAN": 61, "HISS": 66, "r²SCAN": 72}, "Huang_Rhys_factor": {"HSE06": 13.0, "DD-r²SCAN": 18.0, "HISS": 16.0, "r²SCAN": 8.2}}], "electron_capture": {"reaction": "Pt_Al(+2) + e⁻ → Pt_Al(+1)", "centre": "attractive", "energy_released_eV": {"HSE06": 8.01, "DD-r²SCAN": 9.27, "HISS": 9.06, "r²SCAN": 7.42}, "barrier_on_the_curves_eV": {"HSE06": "over 2.5", "DD-r²SCAN": "over 2.5", "HISS": "over 2.5", "r²SCAN": "over 2.5"}, "Marcus's_barrier_eV": {"HSE06": "over 2.5", "DD-r²SCAN": "over 2.5", "HISS": "over 2.5", "r²SCAN": "over 2.5"}, "emitted_light_eV": {"HSE06": 6.99, "DD-r²SCAN": 7.97, "HISS": 7.86, "r²SCAN": 6.69}, "its_width_at_0_K_eV": {"HSE06": 0.7, "DD-r²SCAN": 0.73, "HISS": 0.74, "r²SCAN": 0.63}, "doubts_on_the_cross_section": "In HSE06 the capture releases over three times its relaxation energy, where one vibration gives far too little, and other routes usually take over. An attractive centre often captures much faster through its hydrogen-like states.", "direct_multiphonon_cross_section_at_300_K_cm²": {"HSE06": "under 1e-24", "DD-r²SCAN": "under 1e-24", "HISS": "under 1e-24", "r²SCAN": "under 1e-24"}, "in_HSE06": {"coupling_eV_per_u½Å": 0.023, "coupling_taken_at": "Pt_Al(+2)", "Sommerfeld_factor_at_300_K": 20.0}}, "hole_capture": {"reaction": "Pt_Al(+1) + h⁺ → Pt_Al(+2)", "centre": "repulsive", "energy_released_eV": {"HSE06": 0.1, "DD-r²SCAN": 0.88, "HISS": 0.38, "r²SCAN": -0.26}, "barrier_rests_on_an_extended_curve_in": "r²SCAN", "barrier_on_the_curves_eV": {"DD-r²SCAN": 0.01}, "Marcus's_barrier_eV": {"HSE06": 0.18, "DD-r²SCAN": 0.02, "HISS": 0.12, "r²SCAN": 0.33}, "absorbed_light_that_frees_the_carrier_eV": {"HSE06": 1.12, "DD-r²SCAN": 2.18, "HISS": 1.59, "r²SCAN": 0.46}, "direct_multiphonon_cross_section_at_300_K_cm²": {"HSE06": 2.6e-20, "DD-r²SCAN": 1.5e-17, "HISS": 4.4e-19, "r²SCAN": 7.5e-24}, "its_range_among_the_hybrids_in_decades": 2.8, "in_HSE06": {"coupling_eV_per_u½Å": 0.044, "coupling_taken_at": "Pt_Al(+2)", "Sommerfeld_factor_at_300_K": 0.0013, "coefficient_at_300_K_cm³_per_s": 2.1e-13, "cross_section_cm²": {"150 K": 1.4e-21, "450 K": 1.7e-19}, "its_activation_energy_near_300_K_eV": 0.12}}, "agreement_between_methods": {"the_level_lies": {"in the gap's lower half": "HSE06, DD-r²SCAN and HISS", "outside the gap": "r²SCAN"}, "the_lower_barrier_on_the_curves_is": {"the hole's": "HSE06, DD-r²SCAN, HISS and r²SCAN"}, "the_electron's_capture_is": {"inverted": "HSE06, DD-r²SCAN, HISS and r²SCAN"}, "the_hole's_capture_is": {"not inverted": "HSE06, DD-r²SCAN, HISS and r²SCAN"}, "range_of_λ_among_the_hybrids_as_percent_of_its_mean": 21}, "atoms_in_HSE06": {"orbital_that_takes_the_carrier": "By Löwdin's projections at x = 0.5 and one k-point, which can make like atoms differ, it has 35% on Pt1 (mostly d), 22% on O1 (mostly p) and 5% on O4 (mostly p), and 3% on the half of the atoms that is furthest from the defect.", "bonds_and_near_distances_that_change_most_Å_from_+2_to_+1": ["Al1–O1 2.173 → 1.992", "O1–Al3 2.073 → 1.960", "O1–Pt1 1.894 → 1.980", "Al4–O7 2.052 → 1.979", "O9–Al2 1.878 → 1.927", "O8–Al1 1.782 → 1.827"], "columns": "atom | place at x = 0, in Å from the defect's middle | move to x = 1, in Å | moments at x = 0 and 1, in μB | Bader charges likewise", "nearest_atoms": ["Pt1 | 0.00 0.00 0.00 | 0.00 0.01 0.00 | 0.37 0.00 | 1.87 1.66", "O1 | -0.84 -1.38 0.98 | -0.12 -0.05 -0.03 | 0.31 0.00 | -1.18 -1.45", "O2 | 0.71 1.32 -1.26 | 0.01 0.02 -0.03 | 0.04 0.00 | -1.39 -1.44", "O3 | 1.72 -0.08 0.94 | 0.02 -0.01 0.01 | 0.03 0.00 | -1.39 -1.45", "O4 | -0.77 1.53 0.94 | -0.01 0.04 0.00 | 0.04 0.00 | -1.39 -1.45", "O5 | 0.79 -1.26 -1.27 | -0.01 -0.01 -0.01 | 0.03 0.00 | -1.39 -1.44", "O6 | -1.51 -0.03 -1.28 | 0.00 0.01 0.00 | 0.00 0.00 | -1.42 -1.44", "Al1 | -2.51 -1.39 -0.42 | 0.07 -0.01 0.04 | 0.01 0.00 | 2.59 2.59", "Al2 | 0.06 -2.81 1.83 | -0.05 0.04 -0.04 | 0.00 0.00 | 2.59 2.59", "O7 | -1.63 -2.81 -1.20 | -0.02 -0.04 -0.04 | 0.03 0.00 | -1.70 -1.72", "Al3 | -2.44 -1.38 2.31 | 0.04 0.01 -0.03 | 0.01 0.00 | 2.59 2.59", "O8 | -4.08 -1.25 -1.25 | 0.03 0.00 0.01 | 0.00 0.00 | -1.72 -1.72", "O9 | 0.73 -4.01 3.11 | -0.01 0.01 -0.01 | 0.00 0.00 | -1.73 -1.73", "Al4 | -2.40 -4.12 -2.57 | 0.01 0.01 0.01 | 0.00 0.00 | 2.59 2.59"]}, "curves_in_HSE06": {"columns": "x | Q in u½Å | the cell's energy in eV above its own minimum, of Pt_Al(+2) | of Pt_Al(+1). Brackets mark a point that the curve leaves out, as one charge's electrons are changing their state there or before it, and a dash one that wasn't obtained.", "points": ["-2.19 | -2.38 | 2.605 | 6.065", "-1.62 | -1.76 | 1.406 | 4.134", "-1.08 | -1.17 | 0.609 | 2.621", "-0.54 | -0.59 | 0.150 | 1.458", "0.00 | 0.00 | 0.000 | 0.622", "0.25 | 0.27 | 0.030 | 0.353", "0.50 | 0.54 | 0.117 | 0.158", "0.75 | 0.81 | 0.252 | 0.040", "1.00 | 1.09 | (0.415) | 0.000", "1.47 | 1.60 | (0.685) | 0.146", "1.95 | 2.12 | – | 0.611", "2.42 | 2.63 | – | 1.416", "2.90 | 3.15 | – | 2.622"]}, "host_crystal": {"primitive_cell_Å": ["-4.7596 0.0000 0.0000", "2.3798 -4.1219 0.0000", "-2.3798 1.3740 4.3321"], "supercell_matrix": [[-2, -3, -1], [0, 2, -1], [3, 0, -1]], "nearest_image_Å": 12.7, "means_over_directions_in_r²SCAN": {"optical_permittivity": 3.1, "static_permittivity": 10.1, "mean_longitudinal_optical_phonon_meV": 108}, "masses_of_one_band_and_valley_in_HSE06": {"electron": {"density_of_states": 0.38, "harmonic_mean": 0.38}, "hole": {"density_of_states": 2.1, "harmonic_mean": 0.9}}}, "notes_on_the_results": {"notes_with_values_in_HSE06_unless_they_name_another_method": ["In r²SCAN the level lies outside the gap, so one of the two charges would give up its carrier to a band."]}, "run_times": ["HSE06 relaxation and search for lower electronic states in our DFT code, 3 runs (190 atoms): 21 to 27 s each on one H100.", "HSE06 in our DFT code: both charges' relaxations, the points of both curves, and the searches for lower electronic states (190 atoms): 154 s on one H100.", "HSE06 relaxation of the perfect supercell, and band edges in the primitive cell, in our DFT code (190 atoms): 22 s on one H200.", "HSE06 electron–phonon couplings with the band edges in our DFT code (190 atoms): 113 s on one H100.", "DD-r²SCAN in our DFT code: both charges' relaxations, the points of both curves, and the searches for lower electronic states (190 atoms): 245 s on one H100.", "DD-r²SCAN relaxation of the perfect supercell, and band edges in the primitive cell, in our DFT code (190 atoms): 15 s on one H100.", "HISS in our DFT code: both charges' relaxations, the points of both curves, and the searches for lower electronic states (190 atoms): 321 s on one H100.", "HISS relaxation of the perfect supercell, and band edges in the primitive cell, in our DFT code (190 atoms): 28 s on one H200.", "r²SCAN in our DFT code: both charges' relaxations, the points of both curves, and the searches for lower electronic states (190 atoms): 848 s on 32 vCPUs (Intel Xeon 6975P-C).", "r²SCAN relaxation of the perfect supercell, and band edges in the primitive cell, in our DFT code (190 atoms): 20 s on 32 vCPUs (Intel Xeon)."]}